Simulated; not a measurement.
{"formula": "Ti5NbIr2", "space_group": "P-4m2", "property": "plasma frequency and Fermi velocity", "method": {"name": "r²SCAN", "program": "The DFT code and BoltzTraP2 26.3.1", "known_error": "In our tests on 28 metals, its plasma frequencies missed the measured ones by 13% in the median and were mostly too high, most of all in the magnets Fe and FeSn, at 1.7 and 2.6 times the measured."}, "notes": ["BoltzTraP2 interpolated the bands from 525 irreducible k-points. The sums over the Fermi surface are at 300 K, without spin–orbit coupling. The plasma frequency is Drude's, unscreened. All electrons are taken to have one mean free path λ, which isn't calculated. Correlations that make electrons heavier are left out.", "These are the figures of the magnetic order that is given, and can change much with that order."], "caution": "The crystal's structure or ground state is in some doubt; see the notes after the results.", "values": {"plasma_frequency_eV": 2.85, "rms_fermi_velocity_1e5_m_per_s": 2.34, "resistivity_times_mean_free_path_1e-16_ohm_m2": 15.7, "lowest_plasma_frequency_eV": 2.48, "highest_plasma_frequency_eV": 3.02, "resistivity_times_mean_free_path_along_best_axis_1e-16_ohm_m2": 14.4, "resistivity_times_mean_free_path_along_worst_axis_1e-16_ohm_m2": 19.4}, "structure": {"cell": {"a": 5.056, "c": 4.963}, "sites": [["Ti", "1a", 0, 0, 0], ["Ti", "4k", 0.2498, 0.5, 0.2465], ["Nb", "1d", 0, 0, 0.5], ["Ir", "2g", 0, 0.5, 0.7474]], "relaxed_in": "r²SCAN", "starting_structure": "a calculated one from the Open Quantum Materials Database"}, "ground_state": {"method": "r²SCAN", "program": "dft", "energy_above_hull_meV_per_atom": 0, "magnetic_order": "antiferromagnetic", "kind_of_order_is_decided_in_this_method": false}, "notes_on_the_results": {"notes": ["The plasma frequency is 3.02 eV in the ab plane and 2.48 along c, with a root mean square of 2.85. On their own k-mesh, these sums have 0.90 states per eV and atom at the Fermi level.", "The resistivity times λ is 14.4 × 10⁻¹⁶ Ω m² in the ab plane and 19.4 along c, with a harmonic mean of 15.7.", "The remaining notes are on the crystal's structure and ground state.", "The magnetic order is undecided, since the lowest states are too close to rank with confidence. DFT often gives a metal weak moments that the real one lacks, so this one's may not be real."]}, "run_times": {"this_property": ["r²SCAN single point with band energies, 8 runs (16 atoms, 384 k-points, spin-polarised): from 52 s (bands at 40 k-points) to 2.1 min (bands at 320 k-points) on 16 vCPUs (AMD EPYC), summing to 12 min.", "BoltzTraP2, band interpolation and Boltzmann transport, 4 runs (16 atoms): from 8 s (28 bands, 40 irreducible k-points) to 14 s (32 bands, 525 irreducible k-points) on 4 vCPUs (AMD EPYC), summing to 41 s.", "Together these used 3.3 vCPU-hours."]}}